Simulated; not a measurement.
{"formula": "RhBr2Cl", "space_group": "Fddd", "property": "refractive index and optical absorption", "method": {"name": "r²SCAN+rVV10 by independent particles, moved to HSE06's gap, without excitons, local fields, phonons or spin–orbit coupling", "program": "dft", "known_error": "In our tests on 54 crystals with direct gaps over 1.2 eV, it missed the refractive index measured below the gap by 3% on average, while Abbe numbers were about a quarter too high, and absorption near the edge was often only half the measured."}, "notes": ["If this gap lies between the filled and the empty d levels of Rh, excitations within that shell can absorb light far below it.", "The onsets share the error of HSE06's gap. In our tests on 13 compounds of Ru, Rh or Os without moments, to which it gave under 2.3 eV, HSE06's gap was always wider than the measured one, by 0.35 eV on average.", "Coordinates of k are in the reciprocal axes of the conventional cell.", "The remaining notes are on the crystal's structure and ground state.", "In our tests on compounds of Rh, Ir, Pd, Pt or Au with oxygen or a halogen, the gap in r²SCAN+rVV10 was typically 30 to 50% narrower than HSE06's, which may itself be too wide."], "structure": {"origin_choice": 2, "cell": {"a": 7.282, "b": 10.23, "c": 21.11}, "sites": [["Rh", "16g", 0.125, 0.125, 0.0429], ["Br", "32h", 0.1173, 0.3676, 0.2112], ["Cl", "16e", 0.3459, 0.125, 0.125]], "relaxed_in": "r²SCAN+rVV10", "starting_structure": "a calculated one, made by putting other elements into a structure from the Materials Project or the Crystallography Open Database and relaxing it with the learned potential PET-OMat"}, "values": {"refractive_index_at_long_wavelengths": 2.42, "electronic_permittivity": 5.86, "refractive_index_at_589_nm": 2.63, "refractive_index_at_589_nm_by_polarisation": {"along a": 2.49, "along b": 2.72, "along c": 2.69}, "birefringence_at_long_wavelengths": 0.172, "birefringence_at_589_nm": 0.233, "abbe_number": 7.1, "onset_of_direct_absorption_at_1_per_μm_eV": 2.95, "onset_above_band_gap_eV": 0.07, "onset_of_direct_absorption_at_10_per_μm_eV": 3.05, "direct_absorption_at_589_nm_per_μm": 0, "efficiency_of_an_ideal_solar_cell_0.5_μm_thick_by_direct_absorption_percent": 5.0}, "ground_state": {"method": "r²SCAN+rVV10", "program": "dft", "energy_above_hull_meV_per_atom": 0, "magnetic_order": "none"}, "notes_on_the_results": {"notes": ["Every transition is moved up by 1.13 eV, which makes the least direct gap 2.95 eV, as in HSE06. The band gap in HSE06 is 2.88 eV, and without phonons nothing is absorbed between the two.", "The transition across r²SCAN+rVV10's least direct gap, at a point near k = (0.54, 0, 0), is weak: its Kane energy 2|p|²/m is 0.07 eV, as a mean over polarisations (0.12 along a, 0.10 along b and 0.00 along c). That is summed over the 3 transitions within about 0.03 eV of the lowest. The first transition at that point whose mean Kane energy is 1 eV or more lies 1.82 eV higher.", "The polarisations' onsets lie close together: their spread, from where one reaches 1 per μm to where all do, is 0.04 eV.", "Up to 10 eV, the mean ε₂, smoothed by 0.1 eV, has peaks of 6.6 at 3.5 eV, 8.2 at 5.2 eV and 3.2 at 7.2 eV.", "Sunlight (AM1.5G) offers 2.6 mA/cm² above the band gap of 2.88 eV, of which a film 500 nm thick on a mirror, with no reflection at its front, absorbs 2.1 by direct transitions. With only the radiative loss of a perfect absorber with that gap, a film's efficiency would be 5.0%."]}, "run_times": {"this_property": ["HSE06 single point with band energies (16 atoms, 32 k-points, bands at 7 k-points): 22 s on 16 vCPUs (AMD EPYC).", "r²SCAN+rVV10 single point with independent-particle optics (16 atoms, 48 k-points, 24-point k-mesh for the optics, 168 bands, k·p interpolation between the k-points): 64 s on 4 vCPUs (AMD EPYC).", "r²SCAN+rVV10 single point with independent-particle optics (16 atoms, 48 k-points, 1 k-point for the optics, 48 empty bands): 30 s on 4 vCPUs (AMD EPYC).", "Together these used 12 vCPU-minutes."]}}